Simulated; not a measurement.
{"formula": "Na2WO4", "space_group": "Fd-3m", "property": "infrared spectrum", "method": {"name": "r²SCAN, from the harmonic vibrations at Γ and the Born charges", "program": "dft", "known_error": "In our tests of r²SCAN on 200 measured infrared and Raman lines of 41 crystals, half of the frequencies were within 1.6% and nine in ten within 7%, soft ones worst, but no intensity was compared with a measurement."}, "notes": ["By symmetry, the optical modes are A1g + Eg + 3T2g, seen in Raman spectra alone; 4T1u, seen in infrared spectra alone; and 2A2u + 2Eu + T1g + 2T2u, seen in neither.", "Only a few kinds of bond are examined in naming a mode's motion, so it may also stretch others.", "The lines are at their harmonic, transverse frequencies. Stability away from Γ wasn't calculated. Intensities are areas, averaged over directions and for a mole of the formula as it's written. A relative one has the largest as 100, and is null where symmetry forbids the line. Only the main shares of the kinetic energy are given.", "The values leave out spin–orbit coupling.", "The remaining notes are on the crystal's structure and ground state.", "In a wide-gap oxide of Ti, V, Nb, Ta, Mo or W, the gap in r²SCAN is typically 0 to 15% below the measured edge of absorption, by our tests."], "caution": "The crystal's structure or ground state is in some doubt; see the notes after the results.", "structure": {"origin_choice": 2, "cell": {"a": 9.089}, "sites": [["Na", "16c", 0, 0, 0], ["W", "8b", 0.375, 0.375, 0.375], ["O", "32e", 0.2617, 0.2617, 0.2617]], "relaxed_in": "r²SCAN", "starting_structure": "a measured one from the Crystallography Open Database"}, "values": {"infrared_active_lines": 4, "strongest_line_cm-1": 833, "its_intensity_km_per_mol": 1774, "total_intensity_km_per_mol": 2547, "highest_polar_longitudinal_frequency_cm-1": 905, "lines": [{"frequency_cm-1": 95, "symmetry": "T2g", "relative_intensity": null, "raman_active": true, "kinetic_energy": "W 82%, O 18%", "motion": "shifts WO₄ groups"}, {"frequency_cm-1": 131, "symmetry": "T2u", "relative_intensity": null, "raman_active": false, "kinetic_energy": "Na 73%, O 27%"}, {"frequency_cm-1": 170, "symmetry": "T1u", "relative_intensity": 6, "raman_active": false, "kinetic_energy": "Na 80%, W 16%"}, {"frequency_cm-1": 175, "symmetry": "T1g", "relative_intensity": null, "raman_active": false, "kinetic_energy": "O 100%", "motion": "turns WO₄ groups"}, {"frequency_cm-1": 206, "symmetry": "Eu", "relative_intensity": null, "raman_active": false, "kinetic_energy": "Na 99%"}, {"frequency_cm-1": 229, "symmetry": "T1u", "relative_intensity": 17, "raman_active": false, "kinetic_energy": "Na 95%"}, {"frequency_cm-1": 244, "symmetry": "T2u", "relative_intensity": null, "raman_active": false, "kinetic_energy": "O 73%, Na 27%", "motion": "turns WO₄ groups"}, {"frequency_cm-1": 285, "symmetry": "A2u", "relative_intensity": null, "raman_active": false, "kinetic_energy": "Na 100%"}, {"frequency_cm-1": 300, "symmetry": "T1u", "relative_intensity": 20, "raman_active": false, "kinetic_energy": "O 84%", "motion": "bends WO₄ groups"}, {"frequency_cm-1": 316, "symmetry": "Eg", "relative_intensity": null, "raman_active": true, "kinetic_energy": "O 100%", "motion": "bends WO₄ groups"}, {"frequency_cm-1": 380, "symmetry": "T2g", "relative_intensity": null, "raman_active": true, "kinetic_energy": "O 94%", "motion": "bends WO₄ groups"}, {"frequency_cm-1": 386, "symmetry": "Eu", "relative_intensity": null, "raman_active": false, "kinetic_energy": "O 99%", "motion": "bends WO₄ groups"}, {"frequency_cm-1": 818, "symmetry": "T2g", "relative_intensity": null, "raman_active": true, "kinetic_energy": "O 88%", "motion": "stretches W–O antisymmetrically"}, {"frequency_cm-1": 833, "symmetry": "T1u", "relative_intensity": 100, "raman_active": false, "kinetic_energy": "O 88%", "motion": "stretches W–O antisymmetrically"}, {"frequency_cm-1": 937, "symmetry": "A2u", "relative_intensity": null, "raman_active": false, "kinetic_energy": "O 100%", "motion": "stretches W–O symmetrically"}, {"frequency_cm-1": 942, "symmetry": "A1g", "relative_intensity": null, "raman_active": true, "kinetic_energy": "O 100%", "motion": "stretches W–O symmetrically"}]}, "measured": ["The measured highest Raman-active phonon that isn't an LO mode is 925 cm⁻¹, at room temperature, by Raman spectroscopy (Ubaldini et al., Molecules, 2023).", "A measured frequency includes anharmonicity, which a harmonic one leaves out, and a mode that the measurement doesn't see can lie higher."], "ground_state": {"method": "r²SCAN", "program": "dft", "energy_above_hull_meV_per_atom": 0, "magnetic_order": "none"}, "notes_on_the_results": {"notes": ["The Born charges, as means over directions and each element's atoms, are 1.23 for Na, 3.33 for W and −1.45 for O. A line's dipole needn't follow from the mean Born charges, since their principal values run from 0.79 to 1.45 for Na and from −2.54 to −0.90 for O. A flat surface's strongest phonon polariton, at which the permittivity is −1, lies at 885 cm⁻¹.", "The remaining notes are on the crystal's structure and ground state.", "Learned potentials relaxed some other structures of this formula and put them higher, and DFT didn't calculate them, so one may still be lower."]}, "run_times": {"this_property": ["r²SCAN DFPT Γ-point phonons, permittivity and Born charges with their ground state (14 atoms, 4×4×4 k-mesh, further k-points of its own for the field's response): 51 s on 4 vCPUs (Intel Xeon 6975P-C)."]}}